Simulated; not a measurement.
{"formula": "LiCu5Br6", "space_group": "P3m1", "property": "effective masses", "method": {"name": "r²SCAN+rVV10 without spin–orbit coupling or phonons, as the bare bands' conductivity masses, averaged over each edge's carriers at 300 K", "program": "The DFT code and BoltzTraP2 26.3.1"}, "notes": ["A carrier's mass is the harmonic mean over directions.", "The distance to the next band is the least at one k-point, among the states within 0.1 eV of the edge.", "Spin–orbit coupling splits a degenerate valence top, and can make the holes' density-of-states mass lighter.", "Values are capped at 50 mₑ. A heavier mass is only rough, and the interpolation's noise can make it far too light.", "The remaining notes are on the crystal's structure and ground state.", "r²SCAN binds monovalent Cu in halides too weakly against divalent Cu and the metal, by 0.3 to 0.5 eV for each Cu atom in our tests against measurement. So it makes the real CuCl, CuBr and CuI unstable, and halides with less Cu too stable.", "r²SCAN+rVV10 puts Cu's and Ag's filled d levels too high, so such a compound's gap is typically 1 to 2 eV too narrow, and can close."], "caution": "Some of these results are doubtful; see the notes after them.", "structure": {"cell": {"a": 3.931, "c": 19.708}, "sites": [["Li", "1a", 0, 0, 0], ["Cu", "1a", 0, 0, 0.3232], ["Cu", "1a", 0, 0, 0.6587], ["Cu", "1b", "1/3", "2/3", 0.2549], ["Cu", "1b", "1/3", "2/3", 0.5906], ["Cu", "1c", "2/3", "1/3", 0.9143], ["Br", "1a", 0, 0, 0.1992], ["Br", "1a", 0, 0, 0.5347], ["Br", "1a", 0, 0, 0.87], ["Br", "1b", "1/3", "2/3", 0.3789], ["Br", "1b", "1/3", "2/3", 0.7145], ["Br", "1c", "2/3", "1/3", 0.0404]], "relaxed_in": "r²SCAN+rVV10", "starting_structure": "a calculated one, made by putting other elements into a structure from the Materials Project or the Crystallography Open Database and relaxing it with the learned potential PET-OMat"}, "values": {"electron_mass_mₑ": 0.33, "electron_masses_by_direction_mₑ": {"in the ab plane": 0.33, "along c": 0.34}, "electron_density_of_states_mass_mₑ": 0.32, "effective_density_of_conduction_states_at_300_K_per_cm3": 4.5e+18, "conduction_bottom_at": "Γ", "distance_to_the_next_conduction_band_eV": 0.56, "hole_mass_mₑ": 2.0, "hole_masses_by_direction_mₑ": {"in the ab plane": 1.4, "along c": "over 50"}, "hole_density_of_states_mass_mₑ": 3.1, "effective_density_of_valence_states_at_300_K_per_cm3": 1.4e+20, "valence_top_at": "Γ", "distance_to_the_next_valence_band_eV": 0.0}, "ground_state": {"method": "r²SCAN+rVV10", "program": "dft", "energy_above_hull_meV_per_atom": 57, "magnetic_order": "none"}, "notes_on_the_results": {"notes": ["Holes, whose edge lies at Γ: 1.35 mₑ in the ab plane and 310 along c, with a harmonic mean of 2.02. Their density-of-states mass, with all bands and valleys, is 3.08 mₑ. Two bands meet at the edge, to within 5 meV.", "The gap of these bands, 1.46 eV, is well under HSE06's with spin–orbit coupling, 2.73, so their edges may be other states than the real ones, or have other shapes."], "on_the_method": {"known_error": "These bands' gap is far from HSE06's, which our tests don't cover, and a light band's mass can then be off by a factor of two or more."}}, "run_times": {"this_property": ["r²SCAN+rVV10 single point with band energies, 4 runs (12 atoms, 36 k-points): from 12 s (bands at 1 k-point) to 29 s (bands at 38 k-points) on 4 vCPUs (Intel Xeon), summing to 94 s.", "r²SCAN+rVV10 single point with band energies, 2 runs (12 atoms, 36 k-points, bands at 320 k-points): 26 to 27 s each on 16 vCPUs.", "BoltzTraP2, band interpolation and Boltzmann transport (12 atoms, 13 bands, 81 irreducible k-points): 13 s on 4 vCPUs (Intel Xeon).", "Together these used 21 vCPU-minutes."]}}